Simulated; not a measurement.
{"property": "XPS core-level shifts at a defect", "host": "4H-SiC", "formula": "SiC", "space_group": "P6_3mc", "defect": "B on a site of Si next to S on a site of C", "symbol": "B_Si–S_C(+1)", "charge": 1, "series": ["Core-level shifts of B in 4H-SiC", "Core-level shifts of S in 4H-SiC", "Core-level shifts of the host's atoms around a guest on a site of Si next to S on a site of C in 4H-SiC"], "method": "Every value is calculated by DFT, and not measured, in the plane-wave PAW program VASP 6.6.1. The cell has 160 sites, on a lattice from r²SCAN in our DFT code, with one mean-value k-point, a cutoff of 410 eV and the PAW files B_GW, C, S_GW and Si_GW. The start is the lowest state of this charge in an earlier search of many sites, shapes and spins, in r²SCAN and HSE06. Its relaxation is in the meta-GGA r²SCAN, as a closed shell. That state's bonds, charges and core levels are used to choose at most three atoms, within 5.5 Å of the defect. On that structure, r²SCAN, the screened hybrid HSE06 and the GGA PBEsol give each one's binding energy as the difference of two total energies (ΔSCF), without and with a whole core hole. Its electron leaves the cell, the valence electrons relax, and the atoms and the other core electrons are held. The hole has no spin, and there is no spin–orbit coupling. Such an energy holds a constant of the PAW file, so only its shift is given, from a reference in the same supercell. Our own code aligns each cell with the perfect one by its far atoms' core levels, and takes out the potential of a charged defect's images, as Kumagai and Oba's point charges (Phys. Rev. B 89, 195205) in the crystal's calculated static permittivity. Bader charges are from critic2, with the smooth valence density summed in the whole density's basins, so they can differ from all-electron ones. The warm-ups start from neutral atoms' density, which in a charged cell draws a harmless warning from VASP's mixer (BRMIX).", "definitions": "A positive shift is to a higher binding energy. It's that between two peaks of one sample, with one Fermi level, in the limit of few defects. A defect that moves the Fermi level also moves all the peaks together, which isn't counted. A charged defect's own potential is counted, with no screening by free carriers or by a nearby defect of the other sign. The initial-state part is from the Kohn–Sham core level in the ground state, and the screening part is the rest, which is negative where the electrons screen the hole better than at the reference. The final state is the one that an SCF with a closed shell reached, and there are no satellites, widths or intensities. Few atoms lie beside a dilute defect, so a shift doesn't show that its peak could be seen. A small v is a vacancy.", "lab_check": "This method missed its lab check, whose mark was a mean miss of 25%. On 36 shifts of a host's atom with one or two known bonds changed, r²SCAN's mean miss was 0.63 eV, or 56% of the measured shifts' mean size (59% in HSE06 and 52% in PBEsol). Of the 34 that were measured at 0.3 eV or more, it gave 33 the right sign and 1 almost no shift, but it gave the smaller shift of Si–H in silicon the wrong sign. All are lines of O, C, Si, Ge or As, so no metal's line was checked, and none was measured at a lone defect in a bulk crystal. They are of the same bond at a surface, at an interface or in a film, where its strain, screening and charge differ. Our shift was too large in 13 of the 14 where our defect was charged (mostly O–H), and too small in 15 of the 22 where it was neutral. On 6 shifts between two forms of a guest, mostly in heavily doped or implanted samples, r²SCAN's mean miss was 2.55 eV (89%), with every sign right. Most of that miss is from two shifts in SiO₂ between forms of opposite charge, which it made about 2.5 times too large.", "known_error": "In our tests in r²SCAN, a cell about twice as large moved 35 shifts at 16 charged defects by a mean 0.02 eV (1.5% of their mean size) and at most 0.08, and 12 shifts at 6 neutral ones by a mean 0.04 eV (6%) and at most 0.15, at a deep defect in silicon. A cutoff of 600 eV with harder PAW files for the light elements moved 20 shifts by a mean 0.01 eV (0.7%). Like atoms' core levels in the perfect cells differ by up to 0.04 eV, and mostly by under 0.01, so a shift of under 0.1 eV means little. Searching 61 defects again, with three times the random moves, found a lower state at 7 of their 183 stable charges (4%).", "notes": ["In our test on one pair of gas molecules, the frozen core of this PAW file for B made the B 1s shift 7% larger than all-electron ΔSCF's in PySCF.", "In our tests on a few gas molecules, the frozen core of this PAW file for S made S 2p shifts about 6% larger than all-electron ΔSCF's in PySCF.", "In our tests on a few gas molecules, the frozen core of this PAW file for Si made Si 2p shifts about 10% larger than all-electron ΔSCF's in PySCF with bonds to F or Cl, and about 20% with bonds to O."], "lines": [{"line": "B 1s", "atom": "B1", "which": "the defect's own B", "neighbours_in_r²SCAN": "3 C at 1.69 Å and 1 S at 2.07 Å", "Bader_charge_in_r²SCAN_e": 1.74, "against": "the line of B_Si(-1) in the same crystal", "shift_eV": {"r²SCAN": 1.42, "HSE06": 1.47, "PBEsol": 1.35}, "agreement_between_methods": "The three methods agree on the sign. They span 0.12 eV, or 8% of their mean size.", "parts_in_r²SCAN_eV": {"initial_state": 1.25, "screening": 0.17}, "alignment_and_images_included_in_r²SCAN_eV": 0.74, "reference_sites_in_r²SCAN": [{"neighbours": "4 C at 1.77 to 1.78 Å", "Bader_charge_e": 1.7}]}, {"line": "S 2p", "atom": "S2", "which": "the defect's own S", "neighbours_in_r²SCAN": "1 B at 2.07 Å and 3 Si at 2.18 to 2.19 Å", "Bader_charge_in_r²SCAN_e": -1.48, "against": "the line of S_C(+2) in the same crystal", "shift_eV": {"r²SCAN": -0.76, "HSE06": -0.76, "PBEsol": -0.7}, "agreement_between_methods": "The three methods agree on the sign. They span 0.06 eV, or 8% of their mean size.", "parts_in_r²SCAN_eV": {"initial_state": -0.72, "screening": -0.04}, "alignment_and_images_included_in_r²SCAN_eV": -0.42, "reference_sites_in_r²SCAN": [{"neighbours": "4 Si at 2.18 to 2.19 Å", "Bader_charge_e": -1.59}]}, {"line": "Si 2p", "atom": "Si6", "which": "the Si whose bonds the defect changes most, or one of several such, which is on or near a site of its own, 2.2 Å from the nearest part of the defect", "neighbours_in_r²SCAN": "3 C at 1.84 Å and 1 S at 2.18 Å", "Bader_charge_in_r²SCAN_e": 2.72, "against": "the line of Si on the same kind of site in the perfect crystal", "shift_eV": {"r²SCAN": 0.92, "HSE06": 0.96, "PBEsol": 0.87}, "shift_from_the_mean_line_of_all_its_sites_eV": {"r²SCAN": 0.9, "HSE06": 0.94, "PBEsol": 0.85}, "agreement_between_methods": "The three methods agree on the sign. They span 0.09 eV, or 10% of their mean size.", "parts_in_r²SCAN_eV": {"initial_state": 0.93, "screening": -0.01}, "alignment_and_images_included_in_r²SCAN_eV": 0.32, "reference_sites_in_r²SCAN": [{"is_this_atom's": true, "share": 0.5, "neighbours": "4 C at 1.88 to 1.89 Å", "Bader_charge_e": 2.74, "shift_from_the_mean_eV": -0.02}, {"share": 0.5, "neighbours": "4 C at 1.89 to 1.90 Å", "Bader_charge_e": 2.73, "shift_from_the_mean_eV": 0.02}]}], "structure_in_r²SCAN": {"shape": "One B lies 0.32 Å from a 4-fold site of Si, with 3 C at 1.69 Å and 1 S at 2.07 Å. One S lies on a 4-fold site of C, with 1 B at 2.07 Å and 3 Si at 2.18 to 2.19 Å. Those two atoms are 2.07 Å apart. The site of Si that holds B is of kind 1 of 2, which has 4 C at 1.88 to 1.89 Å in the perfect crystal. The site of C that holds S is of kind 1 of 2, which has 4 Si at 1.88 to 1.90 Å in the perfect crystal.", "largest_force_eV_per_Å": 0.02, "triplet_above_the_closed_shell_at_this_structure_and_k_point_eV": 2.95, "nearest_and_most_shifted_atoms": {"columns": "atom, x, y and z (Å from the defect's middle), Bader charge (e), and initial-state shift (eV; B 1s, C 1s, S 2p and Si 2p) from its own site in the perfect crystal, or for one of the defect's own atoms from its reference", "rows": ["B1 0.846 -0.487 0.350 +1.74 +1.25", "S2 -0.846 0.488 -0.350 -1.48 -0.72", "C3 2.052 0.470 -0.335 -2.58 +0.41", "C4 0.617 -2.011 -0.336 -2.58 +0.41", "C5 0.617 -0.356 2.019 -2.59 +0.38", "Si6 -0.954 2.556 0.316 +2.72 +0.93", "Si7 -2.692 -0.453 0.317 +2.72 +0.93", "Si8 -0.950 0.548 -2.534 +2.71 +0.91", "Si9 2.126 -2.987 0.240 +2.74 +0.18", "Si10 3.655 -0.349 0.240 +2.73 +0.17", "Si11 2.127 -1.230 2.747 +2.72 +0.16", "Si12 2.113 2.281 0.246 +2.72 +0.33", "Si13 -0.920 -1.228 2.723 +2.71 +0.31", "Si14 0.604 1.411 2.725 +2.71 +0.31", "Si15 -0.920 -2.972 0.244 +2.72 +0.34", "Si16 2.113 0.531 -2.251 +2.71 +0.32", "C17 -2.507 -0.345 2.146 -2.73 +0.55", "C18 -2.509 -0.345 -2.940 -2.73 +0.57", "C19 -0.957 2.346 -2.941 -2.73 +0.57", "C20 -4.059 0.553 -0.394 -2.73 +0.61", "C21 -2.509 3.237 -0.394 -2.73 +0.59"]}, "references": {"B_Si(-1)": "One B lies on a 4-fold site of Si, with 4 C at 1.77 to 1.78 Å. The site of Si that holds B is of kind 2 of 2, which has 4 C at 1.89 to 1.90 Å in the perfect crystal.", "S_C(+2)": "One S lies on a 4-fold site of C, with 4 Si at 2.18 to 2.19 Å. The site of C that holds S is of kind 1 of 2, which has 4 Si at 1.88 to 1.90 Å in the perfect crystal."}, "primitive_cell_Å": ["3.0779 0.0000 0.0000", "-1.5390 2.6655 0.0000", "0.0000 0.0000 10.0772"], "supercell_matrix": [[0, 4, 0], [2, -1, -1], [-5, -2, 0]], "nearest_image_Å": 12.3}, "run_times": ["r²SCAN relaxation in VASP, with core levels and a triplet's single point, 3 runs (160 atoms): 253 to 292 s each on 16 vCPUs (AMD EPYC).", "r²SCAN relaxation of the perfect cell in VASP, with core levels and Bader charges (160 atoms): 369 s on 16 vCPUs (AMD EPYC).", "r²SCAN single point in VASP, and its Bader charges in critic2, 4 runs (160 atoms): 186 to 278 s each on 16 vCPUs (AMD EPYC, Intel Xeon).", "r²SCAN single points without a core hole and with each, in VASP, from a semilocal warm-up, 5 runs (160 atoms): 341 to 792 s each on 16 vCPUs (AMD EPYC, Intel Xeon).", "HSE06 single point without a core hole, in VASP, from a semilocal warm-up, 4 runs (160 atoms): 400 to 824 s each on 16 vCPUs (AMD EPYC, Intel Xeon).", "HSE06 single point with a core hole, in VASP, from a semilocal warm-up, 9 runs (160 atoms): 366 to 755 s each on 16 vCPUs (AMD EPYC, Intel Xeon).", "PBEsol single points without a core hole and with each, in VASP, from a semilocal warm-up, 5 runs (160 atoms): 191 to 299 s each on 16 vCPUs (AMD EPYC, Intel Xeon).", "PBEsol single point without a core hole, in VASP, from a semilocal warm-up (160 atoms): 72 s on 16 vCPUs (AMD EPYC)."]}